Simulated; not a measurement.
{"material": "amorphous TeO₂", "defect": "V in place of Te", "method": "These results are calculated by density functional theory, in the hybrid HSE06 unless a key names another functional. The film is modelled by 6 periodic cells, with no surface, which were chosen from 8 for a low energy and a wide gap. First the learned potential PET-MAD-S 1.6 quenched them from the melt at about 50 K/ps, with springs to keep hot anions from pairing. r²SCAN then aged each by keeping whichever of over 100 local disturbances lowered it, and r²SCAN+rVV10 relaxed it to zero stress. Plain r²SCAN then relaxed its atoms once more. Each site is a random Te atom of a cell. The film only relaxes about the defect, and isn't melted or annealed with it, so an impurity that was there during growth may be bonded otherwise. Our plane-wave PAW DFT code relaxed each charge at fixed volume and spin, first in r²SCAN (500 eV) from distorted starts and from the neighbouring charges' structures, and then in HSE06 (450 eV) from the best of those, at Γ. Spin–orbit coupling and zero-point motion are left out. Charged cells have Kumagai and Oba's correction, and vertical levels that of Gake et al., both in our own code, with the film's dielectric constants from perturbation theory in r²SCAN, at Γ in one to three of its cells.", "known_error": "In our tests, mostly on vacancies, H and main-group guests in oxides and nitrides, a site's thermodynamic level in HSE06 moved by 0.05 eV in VASP at the same structures (root mean square), by 0.2 in a cell four times as large, and by 0.2 with 60% more starts, which moved a mean of six sites by 0.1. Most hardly moved, and a few by 1 eV or more. Those starts moved HSE06's vertical levels by 0.4 eV, and formation energies in both HSE06 and r²SCAN by 0.2, apart from two sites in Si₃N₄. Where we compared them, HSE06's gaps of such cells lay from about 1.5 eV under measured ones (SiO₂ and AlN) to about 1 over (Nb₂O₅), so whether a level near an edge is in a real film's gap isn't settled.", "check_against_measurements": "In HSE06, eleven vertical levels in amorphous oxides were 0.9 eV from measured absorption, photoemission and detrapping energies (root mean square), which misses our bar of 0.6, though an absorption also has the attraction that these leave out. The error in a change was 1.2 eV, against 2.1 for predicting none. HSE06's thermodynamic levels in two silicate glasses failed against redox potentials in melts: under 80% of pairs were in order, and changes were worse than predicting none. A melt compensates each charge and these cells don't, and the errors follow the defect's charge, by about 1 eV for each unit.", "definitions": "A level is the Fermi level at which two relaxed charges are equal in energy, whatever barrier lies between them. A vertical level keeps the atoms of its first charge, and has no attraction between electron and hole. Each method's edges are its own highest filled and lowest empty levels of the same cell with nothing added. They can be tail states, and they and the film's own traps can lie on the miscoordinated atoms that a fast quench leaves. U is the level at which a charge gains an electron less that at which it loses one. It is given only at sites where every carrier is on or beside the defect, and the spin on the V changes in both steps with no bond between anions made or broken, so its mean needn't be the difference of the mean levels. A carrier counts as spread if under about half of it lies in a sphere of 15 atoms' volume. So small a cell can't hold a shallow, hydrogen-like state. A state with no unpaired electron is spin-restricted. Each method has its own state of each charge, which is the lowest that it found, except that one with a spread carrier has to be 0.7 eV lower to count, and one with a carrier trapped elsewhere 0.5 eV. Charges that weren't tried can be lower, as the film itself can trap further carriers. A bond is any contact within 0.45 Å of the covalent radii's sum that no third atom bridges at over 80°. Formation energies have the Fermi level at the method's own valence edge, and exchange atoms with bcc V and trigonal Te. They leave out what the glass itself gained, where undoing the defect shows a gain. If the V held all the change, its formal valence would be the charge plus 4.", "charges_tried": ["+1", "0", "−1", "−2"], "sites": 6, "levels": [{"charges": "+1/0", "above_valence_edge_in_hse06_ev": {"mean": 1.78, "standard_deviation": 0.47, "sites": 6}, "below_conduction_edge_in_hse06_ev": {"mean": 2.14, "standard_deviation": 0.48, "sites": 6}, "above_valence_edge_by_site_in_hse06_ev": [1.29, 1.66, 2.25, 2.46, 1.57, 1.46], "above_valence_edge_in_r2scan_ev": {"mean": 1.7, "standard_deviation": 0.43, "sites": 6}}, {"charges": "0/−1", "above_valence_edge_in_hse06_ev": {"mean": 2.34, "standard_deviation": 0.25, "sites": 6}, "below_conduction_edge_in_hse06_ev": {"mean": 1.58, "standard_deviation": 0.24, "sites": 6}, "above_valence_edge_by_site_in_hse06_ev": [2.37, 2.06, 2.65, 2.49, 2.45, 2.03], "above_valence_edge_where_all_carriers_are_on_or_beside_the_defect_in_hse06_ev": {"mean": 2.31, "standard_deviation": 0.26, "sites": 5}, "above_valence_edge_in_r2scan_ev": {"mean": 2.0, "standard_deviation": 0.34, "sites": 6}, "notes_on_hse06": ["At 1 of the 6 sites a carrier lies mainly on the film's atoms beyond the defect's first neighbours at charge −1, in a trap that the film has anyway or that the defect made."]}, {"charges": "−1/−2", "above_valence_edge_in_hse06_ev": {"mean": 3.0, "standard_deviation": 0.36, "sites": 6}, "below_conduction_edge_in_hse06_ev": {"mean": 0.93, "standard_deviation": 0.34, "sites": 6}, "above_valence_edge_by_site_in_hse06_ev": [3.43, 2.94, 3.39, 2.49, 2.98, 2.75], "above_valence_edge_where_all_carriers_are_on_or_beside_the_defect_in_hse06_ev": {"mean": 3.41, "standard_deviation": 0.03, "sites": 2}, "above_valence_edge_in_r2scan_ev": {"mean": 2.4, "standard_deviation": 0.45, "sites": 6}, "notes_on_hse06": ["At 3 of the 6 sites a carrier lies mainly on the film's atoms beyond the defect's first neighbours at charge −2, in a trap that the film has anyway or that the defect made.", "At 1 of the 6 sites a carrier lies mainly on the film's atoms beyond the defect's first neighbours at charge −1 and −2, in a trap that the film has anyway or that the defect made."]}, {"charges": "0/−2", "above_valence_edge_in_hse06_ev": {"mean": 2.67, "standard_deviation": 0.25, "sites": 6}, "below_conduction_edge_in_hse06_ev": {"mean": 1.25, "standard_deviation": 0.23, "sites": 6}, "above_valence_edge_by_site_in_hse06_ev": [2.9, 2.5, 3.02, 2.49, 2.72, 2.39], "above_valence_edge_where_all_carriers_are_on_or_beside_the_defect_in_hse06_ev": {"mean": 2.96, "standard_deviation": 0.08, "sites": 2}, "above_valence_edge_in_r2scan_ev": {"mean": 2.2, "standard_deviation": 0.31, "sites": 6}, "notes_on_hse06": ["At 4 of the 6 sites a carrier lies mainly on the film's atoms beyond the defect's first neighbours at charge −2, in a trap that the film has anyway or that the defect made."]}], "vertical_levels": [{"from_charge": "+1", "to_charge": "0", "above_valence_edge_in_hse06_ev": {"mean": 2.73, "standard_deviation": 0.26, "sites": 3}, "below_conduction_edge_in_hse06_ev": {"mean": 1.2, "standard_deviation": 0.32, "sites": 3}, "above_valence_edge_by_site_in_hse06_ev": [2.47, 3.0, null, null, 2.71, null], "notes_on_hse06": ["At 3 of the 6 sites there is no value, as a carrier lay away from the defect, the orbital nearest the gap wasn't the defect's, the changed state wasn't found on it, or a calculation failed. The mean leaves such sites out."]}, {"from_charge": "0", "to_charge": "+1", "above_valence_edge_in_hse06_ev": {"mean": 0.42, "standard_deviation": 0.18, "sites": 6}, "below_conduction_edge_in_hse06_ev": {"mean": 3.51, "standard_deviation": 0.2, "sites": 6}, "above_valence_edge_by_site_in_hse06_ev": [0.18, 0.34, 0.62, 0.58, 0.52, 0.26]}, {"from_charge": "0", "to_charge": "−1", "above_valence_edge_in_hse06_ev": {"mean": 3.82, "standard_deviation": 0.25, "sites": 4}, "below_conduction_edge_in_hse06_ev": {"mean": 0.1, "standard_deviation": 0.23, "sites": 4}, "above_valence_edge_by_site_in_hse06_ev": [4.01, 3.92, null, null, 3.87, 3.46], "notes_on_hse06": ["At 2 of the 6 sites it lies within the conduction band.", "At 2 of the 6 sites there is no value, as a carrier lay away from the defect, the orbital nearest the gap wasn't the defect's, the changed state wasn't found on it, or a calculation failed. The mean leaves such sites out."]}, {"from_charge": "−1", "to_charge": "0", "above_valence_edge_in_hse06_ev": {"mean": 0.95, "standard_deviation": 0.2, "sites": 5}, "below_conduction_edge_in_hse06_ev": {"mean": 2.97, "standard_deviation": 0.22, "sites": 5}, "above_valence_edge_by_site_in_hse06_ev": [0.81, 0.88, 1.14, null, 1.18, 0.75], "notes_on_hse06": ["At 1 of the 6 sites there is no value, as a carrier lay away from the defect, the orbital nearest the gap wasn't the defect's, the changed state wasn't found on it, or a calculation failed. The mean leaves such sites out."]}, {"from_charge": "−2", "to_charge": "−1", "above_valence_edge_in_hse06_ev": {"mean": 2.12, "standard_deviation": 0.03, "sites": 2}, "below_conduction_edge_in_hse06_ev": {"mean": 1.85, "standard_deviation": 0.08, "sites": 2}, "above_valence_edge_by_site_in_hse06_ev": [2.1, null, 2.15, null, null, null], "notes_on_hse06": ["At 4 of the 6 sites there is no value, as a carrier lay away from the defect, the orbital nearest the gap wasn't the defect's, the changed state wasn't found on it, or a calculation failed. The mean leaves such sites out."]}], "u_by_charge_in_hse06_ev": {"0": {"mean": 0.67, "standard_deviation": 0.31, "sites": 5}, "−1": {"mean": 0.9, "standard_deviation": 0.23, "sites": 2}}, "states_in_hse06": [{"charge": "+1", "sites_where_it_is_the_lowest_of_the_charges_tried_somewhere_in_the_gap": 6, "sites_by_unpaired_electrons": {"0": 6}, "bonds_of_the_added_V": {"O": {"mean_number": 4.5, "mean_length_angstrom": 1.77}}, "formation_energy_in_r2scan_ev": {"mean": -6.03, "standard_deviation": 0.38, "sites": 6}}, {"charge": "0", "sites_by_where_its_carriers_lie": {"on or beside the defect": 6}, "sites_where_it_is_the_lowest_of_the_charges_tried_somewhere_in_the_gap": 6, "sites_by_unpaired_electrons": {"1": 6}, "sites_by_element_with_most_spin": {"V": 6}, "spin_on_the_added_V_where_the_state_has_unpaired_electrons": {"mean": 0.98, "standard_deviation": 0.01, "sites": 6}, "bonds_of_the_added_V": {"O": {"mean_number": 5.0, "mean_length_angstrom": 1.89}}, "formation_energy_in_r2scan_ev": {"mean": -4.33, "standard_deviation": 0.21, "sites": 6}}, {"charge": "−1", "sites_by_where_its_carriers_lie": {"on or beside the defect": 5, "some trapped elsewhere in the film": 1}, "sites_where_it_is_the_lowest_of_the_charges_tried_somewhere_in_the_gap": 5, "sites_by_unpaired_electrons": {"2": 5, "0": 1}, "sites_by_element_with_most_spin": {"V": 5}, "the_guests_spin_and_bonds_are_of": "the 5 of these sites with no carrier elsewhere", "spin_on_the_added_V_where_the_state_has_unpaired_electrons": {"mean": 1.83, "standard_deviation": 0.01, "sites": 5}, "bonds_of_the_added_V": {"O": {"mean_number": 5.2, "mean_length_angstrom": 1.98}}, "formation_energy_in_r2scan_ev": {"mean": -2.33, "standard_deviation": 0.26, "sites": 6}}, {"charge": "−2", "sites_by_where_its_carriers_lie": {"some trapped elsewhere in the film": 4, "on or beside the defect": 2}, "sites_where_it_is_the_lowest_of_the_charges_tried_somewhere_in_the_gap": 6, "sites_by_unpaired_electrons": {"1": 4, "3": 2}, "sites_by_element_with_most_spin": {"V": 6}, "the_guests_spin_and_bonds_are_of": "the 2 of these sites with no carrier elsewhere", "spin_on_the_added_V_where_the_state_has_unpaired_electrons": {"mean": 2.65, "standard_deviation": 0.02, "sites": 2}, "bonds_of_the_added_V": {"O": {"mean_number": 5.0, "mean_length_angstrom": 2.08}}, "formation_energy_in_r2scan_ev": {"mean": 0.07, "standard_deviation": 0.67, "sites": 6}}], "film": {"cells": 6, "atoms_in_a_cell": {"O": 68, "Te": 34}, "atoms_of_all_its_cells_by_number_of_bonds_in_r2scan": {"O": {"1": 22, "2": 363, "3": 23}, "Te": {"3": 36, "4": 129, "5": 39}}, "density_in_r2scan_rvv10_g_per_cm3": 5.56, "static_dielectric_constant_in_r2scan": 26.13, "electronic_dielectric_constant_in_r2scan": 4.64, "gap_in_hse06_ev": 3.92, "gap_in_r2scan_ev": 3.1, "cells_found_to_trap_one_hole_stably_with_nothing_added_in_hse06": "6 of 6", "level_of_that_hole_above_valence_edge_in_hse06_ev": {"mean": 0.71, "standard_deviation": 0.07, "sites": 6}, "cells_found_to_trap_one_electron_stably_with_nothing_added_in_hse06": "6 of 6", "level_of_that_electron_above_valence_edge_in_hse06_ev": {"mean": 3.03, "standard_deviation": 0.13, "sites": 6}}, "run_times": ["a batch of r²SCAN relaxations in our DFT code, 156 runs (102 atoms): 14 to 901 s each on 16 vCPUs (AMD EPYC).", "a batch of HSE06 relaxations in our DFT code, 38 runs (102 atoms): 58 to 1,500 s each on 16 vCPUs (AMD EPYC).", "a batch of HSE06 single points in our DFT code, 6 runs (102 atoms): 51 to 595 s each on 16 vCPUs (AMD EPYC)."]}